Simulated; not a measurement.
{"formula": "Rb2HfH6", "space_group": "Ama2", "property": "relaxed structure and formation energy", "method": {"name": "r²SCAN", "program": "dft", "known_error": "On compounds other than oxides and halides in our tests, it missed measured formation enthalpies by 0.06 eV per atom and volumes by 1.6% on average. Its competing phases and elements may have used any of our builds. Put on one zero, their energies agreed within 0.13 meV per atom in nine of ten, but about one magnetic run in fifty ended in another state."}, "notes": ["The values with spin–orbit coupling rest on a further run, with no atom moved. All the others leave it out.", "The hull is built from a list of measured and predicted phases of these elements, in the same method. Most of those were relaxed by a learned potential and then loosely by DFT, which in a few left the potential's cell as it was.", "In our tests the cohesive energies of 22 transition metals missed by 0.4 eV per atom on average, and a compound carries its elements' errors in proportion.", "The formation energy leaves out zero-point energy, which matters with so much hydrogen.", "A label such as H1 counts that element's sites, in the structure's order.", "The formation energy is relative to bcc Rb, hcp Hf and H₂ molecules.", "The gap in r²SCAN is typically 20 to 30% too narrow, by our tests."], "values": {"formation_energy_eV_per_atom": -0.383, "energy_above_hull_meV_per_atom": 0, "cohesive_energy_eV_per_atom": 2.81, "band_gap_eV": 3.41, "gap_is_direct": true, "least_direct_gap_eV": 3.41, "density_g_per_cm3": 4.61, "volume_Å3_per_atom": 14.21, "magnetic_order": "none", "formation_energy_with_spin_orbit_eV_per_atom": -0.382, "band_gap_with_spin_orbit_eV": 3.4, "least_direct_gap_with_spin_orbit_eV": 3.4, "dimensions_of_bonding": 3, "is_polar": true, "nearest_neighbours_Å": {"Hf–H": 1.91, "H–H": 2.1, "Rb–H": 2.71}, "neighbours": {"Rb": "9 H at 2.71 to 3.02 Å", "Hf": "9 H at 1.91 to 2.16 Å", "H1": "2 H at 2.10 Å, 2 Hf at 2.16 Å and 2 Rb at 2.92 Å", "H2, H3 and H4": "1 Hf at 1.91 to 1.96 Å and 4 Rb at 2.71 to 2.89 Å", "H5": "2 Hf at 2.01 and 2.07 Å (109° apart) and 2 Rb at 2.91 and 3.02 Å"}, "shortest_distances_of_other_pairs_Å": {"Rb–Rb": 3.18, "Hf–Hf": 3.33, "Rb–Hf": 3.84}, "lowest_mixture_of_other_formulas": [{"formula": "RbH", "space_group": "Fm-3m", "share_of_atoms": 0.444, "formation_energy_eV_per_atom": -0.257, "structure_is_from": "the Materials Project"}, {"formula": "Hf7H16", "space_group": "Fm-3m", "share_of_atoms": 0.365, "formation_energy_eV_per_atom": -0.492, "structure_is_from": "our own calculations"}, {"formula": "H2", "share_of_atoms": 0.191}], "energy_above_that_mixture_meV_per_atom": -89}, "structure": {"cell": {"a": 6.415, "b": 11.886, "c": 6.711}, "sites": [["Rb", "8c", 0.0021, 0.1631, 0], ["Hf", "4b", 0.25, 0.4631, 0.0313], ["H", "4a", 0, 0, 0.3247], ["H", "4b", 0.25, 0.3242, 0.1751], ["H", "4b", 0.25, 0.3375, 0.8416], ["H", "4b", 0.25, 0.4881, 0.3175], ["H", "8c", 0.0512, 0.0895, 0.5896]], "relaxed_in": "r²SCAN", "before_relaxation": {"source": "a guess, made by putting other elements into another crystal's structure, and relaxing or resizing it with learned potentials", "space_group": "Cc", "cell": {"a": 6.66, "b": 11.848, "c": 6.384, "beta": 92.84}, "sites": [["Rb", "4a", 0, 0.1532, 0], ["Rb", "4a", 0.0225, 0.1723, 0.5062], ["Hf", "4a", 0.4814, 0.0357, 0.2763], ["H", "4a", 0.1726, 0.337, 0.7742], ["H", "4a", 0.1897, 0.0097, 0.2629], ["H", "4a", 0.1921, 0.4929, 0.0438], ["H", "4a", 0.3355, 0.1774, 0.2616], ["H", "4a", 0.419, 0.0937, 0.5751], ["H", "4a", 0.4225, 0.0911, 0.9722]]}}, "notes_on_the_results": {"notes": ["DFT reaches this structure both by itself and after a learned potential has taken the relaxation's first steps. No distortion of lower symmetry was looked for, except any that an order of spins or orbitals brings, so the crystal may be unstable against one.", "The crystal's relaxation began in space group Cc with 18 atoms in the primitive cell, and ended within 0.03 Å of the higher symmetry of space group Ama2.", "Through its 9 H, Hf shares faces with 2 Hf. That count leaves out Rb.", "No other structure of this formula was found to lie lower.", "No moments survive from a start with parallel spins.", "The band gap is direct, at the zone-boundary point k = (0, 1, 0). Here k is in the reciprocal axes of the conventional cell."]}, "run_times": {"relaxation_and_ground_state": ["The learned potential PET-MAD, first guess at the structure, which DFT may not use (18 atoms): 13 s on 4 vCPUs (AMD EPYC).", "r²SCAN single point, 3 runs (18 atoms): from 11 s (3×3×3 k-mesh) to 35 s (36 k-points, spin-polarised) on 4 vCPUs (Intel Xeon), summing to 80 s.", "r²SCAN relaxation, 3 runs (18 atoms): from 11 s (36 k-points, 6 steps) to 22 s (144 k-points, 2 steps) on 16 vCPUs (Intel Xeon), summing to 48 s.", "r²SCAN relaxation (18 atoms, 3×3×3 k-mesh, 5 steps): 24 s on 4 vCPUs (Intel Xeon).", "r²SCAN single point with band energies (18 atoms, 32 k-points, bands at 78 k-points): 12 s on 16 vCPUs (Intel Xeon).", "r²SCAN single point with band energies (18 atoms, 32 k-points, bands at 5 k-points): 17 s on 4 vCPUs (Intel Xeon).", "r²SCAN+SOC single point with band energies (18 atoms, 3×3×3 k-mesh, bands at 9 k-points): 23 s on 16 vCPUs (Intel Xeon).", "Together these used 31 vCPU-minutes."]}}